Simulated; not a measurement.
{"formula": "AgGaO2", "space_group": "R-3m", "property": "relaxed structure and ground state", "method": {"name": "LAK", "program": "VASP 6.6.1", "in_general": "The crystal is relaxed with density functional theory in VASP, a plane-wave PAW code, using LAK, a meta-GGA functional, with spin. DFT starts from a learned potential's guess (PET-MAD or PET-OMat) where that lies near the starting structure, and from the starting structure too where the guess goes far. A few collinear magnetic orders are tried wherever a moment survives, and the relaxation keeps the starting symmetry unless such an order lowers it. All this is at 0 K, for perfectly ordered crystals, without zero-point energy, spin–orbit coupling, a Hubbard U or long-range dispersion forces. VASP gives the energies, forces and stresses, and our own optimiser moves the atoms and the cell, with the stress corrected for the finite cutoff."}, "structure": {"cell": {"a": 3.034, "c": 18.854}, "sites": [["Ag", "3a", 0, 0, 0], ["Ga", "3b", 0, 0, 0.5], ["O", "6c", 0, 0, 0.1135]], "relaxed_in": "LAK", "starting_structure": "a calculated one from the Open Quantum Materials Database", "before_relaxation": {"space_group": "R-3m", "cell": {"a": 2.991, "c": 18.741}, "sites": [["Ag", "3a", 0, 0, 0], ["Ga", "3b", 0, 0, 0.5], ["O", "6c", 0, 0, 0.1125]]}}, "values": {"volume_Å3_per_atom": 12.52, "density_g_per_cm3": 6.95, "formation_energy_eV_per_atom": -1.497, "band_gap_eV": 1.21, "least_direct_gap_eV": 2.32, "magnetic_order": "none"}, "notes_on_the_results": {"notes": ["Relaxed AgGaO₂: space group R-3m, 4 atoms in the primitive cell, 12.52 Å³ per atom, 6.95 g/cm³", "Neighbours: Ag has 2 O at 2.14 Å (180° apart) and 6 Ag at 3.03 Å. Ga has 6 O at 2.02 Å [GaO₆ octahedron, angles 83 to 97°]. O has 3 Ga at 2.02 Å and 1 Ag at 2.14 Å. The shortest Ga–Ga distance is 3.03 Å and Ag–Ga 3.60 Å.", "Formation energy: −1.497 eV per atom, from fcc Ag (space group Fm-3m), α-Ga (space group Cmce) and O₂ molecules.", "Magnetism: no moments. No lower state came from starting with parallel or opposed spins.", "Band gap (LAK): 1.21 eV, indirect, from the zone-boundary point k = (0, 0.5, 1) to Γ. The least direct gap is 2.32 eV, at Γ. Here k is in the reciprocal axes of the conventional cell."]}, "run_times": {"this_calculation": ["VASP, LAK single point, 5 runs: from 27 s (4 atoms, 128 k-points, light settings) to 2.1 min (8 atoms, 64 k-points, spin-polarised, light settings) on 4 vCPUs (AMD EPYC), summing to 4.5 min.", "The learned potential PET-OMat, finite-difference Hessian to precondition DFT's relaxation (4 atoms): 14 s on 4 vCPUs (AMD EPYC).", "VASP, LAK relaxation (4 atoms, 100 k-points, 4 steps): 73 s on 4 vCPUs (AMD EPYC).", "VASP, LAK single point with band energies (4 atoms, 256 k-points, bands at 164 k-points): 2.2 min on 4 vCPUs (AMD EPYC).", "Together these used 33 vCPU-minutes."]}}